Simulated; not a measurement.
{"formula": "Mn2PtSe6", "space_group": "C2/m", "property": "magnetocrystalline anisotropy and orbital moments", "method": {"name": "r²SCAN with spin–orbit coupling, in the projected form, by second variation", "program": "dft", "known_error": "On insulators with first-row d³ or high-spin d⁵ ions in our tests, it missed the measured anisotropy by up to 0.35 meV per magnetic atom. On eight of those in the DFT code, second variation missed by up to 0.13 meV, which was half of that crystal's measured value, and gave the wrong sign for one with a tiny anisotropy. r²SCAN has no unique form for spins that can tilt. On 60 random magnets with small cells, in the DFT code but with older PAW data and coarser k-meshes, the spin–orbit part in its multicollinear form, which we trust less, differed from the projected form's by a median of 21%, and had the other sign for 6. In the projected form, second variation came within 10% of self-consistent runs for 56 of the 58 of those that had both."}, "notes": ["These values belong to the calculated collinear order, which may well not be the real one, and another order would have others.", "With so heavy an element, second variation can be a third off a self-consistent result.", "The anisotropy is for 0 K, and includes the dipolar energy. We haven't tested the orbital moments against measurements.", "An element's sites are numbered as they come in the structure.", "The remaining notes are on the crystal's structure and ground state.", "The ground state's band edges weren't searched for again with spin–orbit coupling, so its gap with that may be too wide. The ground state's two gaps alone don't show whether spin–orbit coupling has inverted the bands.", "r²SCAN+rVV10 can choose the wrong magnetic order, or give one to a crystal that really has none."], "caution": "The crystal's structure or ground state is in some doubt; see the notes after the results.", "structure": {"cell": {"a": 15.77, "b": 3.601, "c": 7.211, "beta": 104.14}, "sites": [["Mn", "4i", 0.3316, 0, 0.6649], ["Pt", "2a", 0, 0, 0], ["Se", "4i", 0.1641, 0, 0.0948], ["Se", "4i", 0.1696, 0, 0.5735], ["Se", "4i", 0.4939, 0, 0.7567]], "relaxed_in": "r²SCAN+rVV10", "starting_structure": "a calculated one from the Alexandria database"}, "values": {"anisotropy_constant_MJ_per_m3": 0.24, "anisotropy_energy_meV_per_magnetic_atom": 0.15, "easy_axis": "[302]", "hard_axis": "[−0.03 0 1]", "direction_is_clear_of_the_known_error": false, "orbital_moments_μB": {"spins along [302]": {"Mn": 0.031, "Se1": 0.012, "Se2": 0.011, "Se3": 0.002}, "spins along b": {"Mn": 0.023, "Se1": 0.007, "Se2": 0.011, "Se3": 0.006}}}, "ground_state": {"method": "r²SCAN+rVV10", "program": "dft", "energy_above_hull_meV_per_atom": 21, "magnetic_order": "antiferromagnetic"}, "notes_on_the_results": {"notes": ["In the calculated order, spins are parallel out to 6.20 Å, and opposed in all of the Mn–Mn pairs at 6.25 Å and in all at 6.27 Å. The real crystal's pattern can be another.", "Spin–orbit coupling is added to the collinear state by second variation. In r²SCAN the spin moments within atomic spheres are Mn ±3.24, Se1 ±0.12, Se2 ±0.14, Se3 ±0.08 μB. Without spin–orbit coupling, and on a rough k-mesh, the gap is about 0.2 eV.", "The easiest direction comes out as [302]. Spins along b cost 0.149 meV per magnetic atom more, and along [−0.03 0 1], the hardest, 0.269. The barrier between the first two is K = 0.241 MJ/m³. In our tests on insulators semilocal functionals have missed by as much as this K, so which direction is easiest is in some doubt.", "In meV per magnetic atom, the energy along b less that along [302] is made of +0.178 from spin–orbit coupling in second variation and −0.028 from the dipolar fields between the atoms (without a sample's shape). Half the change in each element's spin–orbit energy is Mn −0.024, Pt +0.079, Se +0.118. That splits what two elements cause together equally between them, and would add up to the first part if second order were exact.", "Orbital moments are means over a site's atoms, projected on orthogonalised (Löwdin) atomic orbitals, in second variation, and positive where parallel to the atom's spin.", "The dipolar part is summed over the spin density of the run without spin–orbit coupling. It leaves out each atom's field on itself, taking an atom to be all the points that lie nearest to it.", "In its projected form, r²SCAN sees the spin density only along the direction that is being tested, so a tilt of the spins away from that direction has no exchange field.", "The finest k-mesh has 432 points, with a smearing of 0.05 eV. The directions are compared by their free energies at that smearing. The PAW data and the cutoff, of 627 eV, are the defaults of the DFT code.", "The remaining notes are on the crystal's structure and ground state.", "Calculated moments can open a gap as narrow as this crystal's in one that is really a metal, as r²SCAN's do in TaSe₂, though a real gap may also be wider."]}, "run_times": {"this_property": ["r²SCAN single point (18 atoms, 54 k-points, spin-polarised): 55 s on 8 vCPUs (Intel Xeon).", "NumPy and SciPy, dipolar sum over the spin density: 18 s on 8 vCPUs (Intel Xeon).", "r²SCAN single point with force-theorem magnetic anisotropy, continued from the converged state, 2 runs (18 atoms, 54 k-points, spin-polarised): 2.1 min and 6.6 min (432-point k-mesh for the non-self-consistent bands) on 8 vCPUs (Intel Xeon).", "Together these used 79 vCPU-minutes."]}}